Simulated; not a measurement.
{"formula": "InGaTe3", "space_group": "Cc", "property": "Bader charges", "method": {"name": "r²SCAN+rVV10, with Bader's analysis of the density", "program": "our DFT code", "known_error": "In our tests on over 100 crystals, our DFT code's and VASP's mean charges of an element differed by 0.01 e in the median, and by about 0.3 e at most, in perchlorates, where our DFT code's match a calculation with all the electrons."}, "notes": ["A Bader charge is not an oxidation state: in a salt it's usually smaller, and in an alloy it also counts how the atoms share the space.", "Our own script averages the atoms' charges, and gives any maximum of the density on a bond between two like atoms of a non-metal or metalloid to those atoms.", "The values leave out spin–orbit coupling.", "The remaining notes are on the crystal's structure and ground state.", "Without spin–orbit coupling, a narrow gap in r²SCAN+rVV10 of a compound of Sb, Te, Hg or Tl can be too wide as well as too narrow.", "With spin–orbit coupling a gap in r²SCAN+rVV10 is usually too narrow, so it needn't be nearer the real one than the gap without."], "values": {"mean_charges_e": {"In": 0.79, "Ga": 0.67, "Te": -0.49}, "mean_basin_volumes_Å3": {"In": 24.4, "Ga": 18.3, "Te": 41.7}}, "structure": {"cell": {"a": 7.439, "b": 12.891, "c": 7.454, "beta": 110.14}, "sites": [["In", "4a", 0, 0.0895, 0], ["Ga", "4a", 0.0264, 0.2515, 0.5003], ["Te", "4a", 0.1097, 0.4162, 0.3521], ["Te", "4a", 0.1444, 0.2715, 0.8813], ["Te", "4a", 0.18, 0.085, 0.4014]], "relaxed_in": "r²SCAN+rVV10", "starting_structure": "a calculated one, made by putting other elements into a structure from the Materials Project or the Crystallography Open Database and relaxing it with the learned potential PET-OMat"}, "ground_state": {"method": "r²SCAN+rVV10", "program": "our DFT code", "energy_above_hull_meV_per_atom": 3, "magnetic_order": "none"}, "run_times": {"this_property": ["Our DFT code, r²SCAN+rVV10 single point with Bader charges (10 atoms, 5×5×5 k-mesh): 19 s on 16 vCPUs (AMD EPYC)."]}}